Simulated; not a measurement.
{"formula": "Y2GeS", "space_group": "I4_1/amd", "property": "Bader charges", "method": {"name": "r²SCAN, with Bader's analysis of the density", "program": "our DFT code", "known_error": "In our tests on over 100 crystals, our DFT code's and VASP's mean charges of an element differed by 0.01 e in the median, and by about 0.3 e at most, in perchlorates, where our DFT code's match a calculation with all the electrons."}, "notes": ["A Bader charge is not an oxidation state: in a salt it's usually smaller, and in an alloy it also counts how the atoms share the space.", "Our own script averages the atoms' charges, and gives any maximum of the density on a bond between two like atoms of a non-metal or metalloid to those atoms.", "Electrons between the atoms, as in an electride, count as an atom's unless the density has a maximum there."], "values": {"mean_charges_e": {"Y": 1.77, "Ge": -2.0, "S": -1.55}, "mean_basin_volumes_Å3": {"Y": 15.8, "Ge": 33.9, "S": 28.6}}, "structure": {"origin_choice": 2, "cell": {"a": 5.723, "c": 11.478}, "sites": [["Y", "8e", 0, 0.25, 0.125], ["Ge", "4a", 0, 0.75, 0.125], ["S", "4b", 0, 0.25, 0.375]], "relaxed_in": "r²SCAN", "starting_structure": "a calculated one from the Alexandria database"}, "ground_state": {"method": "r²SCAN", "program": "our DFT code", "energy_above_hull_meV_per_atom": 0, "magnetic_order": "none"}, "run_times": {"this_property": ["Our DFT code, r²SCAN single point with Bader charges (8 atoms, 432 k-points): 13 s on 4 vCPUs (AMD EPYC)."]}}